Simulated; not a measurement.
{"step": "CH2C(O)CC(CH)O* → CH2C(O)CC(C)O* + H*", "face": "Mo(110)", "about": "Part of a network of reactions for the thermal atomic layer deposition of Mo on itself. The slab was cut from the crystal at rev-vdW-DF2's lattice (a = 3.149 Å), and is 6.7 Å thick, with its lowest 50% of atoms held. In rev-vdW-DF2's tests of this slab with Cl, CO and an adatom, a finer k-mesh than the energies' moved an energy of adsorption by up to 0.03 eV (1.5%), a wider cell (where the site was the same) by 0.02 eV (0.8%), and more held layers by 0.02 eV (0.9%), where the percentages are of those energies' mean size. ", "method": "Plane-wave PAW DFT in our DFT code. rev-vdW-DF2 made the structures and vibrations, from starts that learned potentials proposed, and r²SCAN+rVV10, optB88-vdW and RPBE are single points on those structures. optB88-vdW is close kin to rev-vdW-DF2, so their agreement shows little, and RPBE has no dispersion, so it binds large fragments too weakly. A star marks what is adsorbed. Each fragment is alone in its cell on a clean face, where a film that grows is crowded and rough. Energies are electronic, with no zero-point energy unless they say so. The slab is Mo64, with its lowest 32 atoms held, in a cell of 1.12 nm² by 22.5 Å, with a dipole correction. Its k-mesh is 2×2 shifted for structures and 3×3 for energies, which are extrapolated from a Gaussian smearing of 0.2 eV. Each energy had a search for lower electronic states. rev-vdW-DF2's also tested for a magnet, and the other methods have spin only where it found one. Wavenumbers are with the slab held still, so by the reduced mass the stretch of a bond to one of its atoms is too low, by up to about half where that atom is much the lighter. Reactants and products are each at their lowest found, and apart, from runs that aren't among those timed here. Atoms count as bonded within 1.22 times the sum of their covalent radii plus 0.1 Å, and hollows of different stacking aren't told apart.", "search": "The learned potential PET-MAD began 18 scans and 40 guesses with the bonds half made, and refined the lowest, which it also tried at 24 other places. Another learned potential climbed from 32 copies of the lowest tops. DFT tried 3 of the lowest paths, and a lower one may exist. Moves between sites and conformers are taken to be faster than the step. One calculator jumped between all these structures, which is the likely cause of any warning on its trajectory's energy.", "known_errors": ["Against 15 barriers of small molecules on Ru, Rh, Ir and NiAl, derived from measurements (three are those of functionals that match molecular beams, one of them RPBE), the mean absolute error was 0.41 eV (46% of the mean size) in rev-vdW-DF2, 0.50 (55%) in r²SCAN+rVV10, 0.35 (39%) in optB88-vdW and 0.16 (18%) in RPBE. On average rev-vdW-DF2 put the 7 from the gas 0.56 eV (77%) too low, the 5 splittings on the surface 0.29 eV (31%) too low and the 3 recombinations 0.28 eV (22%) too high. In rev-vdW-DF2, 29 differences between them of over 0.2 eV (0.87 on average) were 58% off, and 86% had the right sign. So rev-vdW-DF2 missed our pass mark (0.2 eV and 25%, with differences under 50% off and 85% right in sign). RPBE met it. Trends between faces are barely tested. No measured case had a halogen, a precursor or a large ligand, or was on Mo or a silicide.", "A random 162 steps were searched again on PET-MAD alone, about three times as hard and from another seed. In rev-vdW-DF2 its top was over 0.1 eV lower (about 14% of a typical barrier) in 24, and that much higher in 11. Only 10 of the lower ones were converged saddles that lead to the products, and those were at most 0.5 eV lower.", "As a test of the program alone, VASP made r²SCAN+rVV10 single points on the same structures for 1099 steps of smaller fragments without spin. Its barriers differed from our DFT code's by a mean 0.004 eV (0.6% of their mean size), and by at most 0.03."], "outcome": "The top is a saddle that was converged on DFT's forces, with a negative curvature along its mode. DFT relaxations from its two sides gave the structures before and after it. Those could stop at 0.05 eV/Å, so either may be a shelf and no true minimum.", "top_above_the_reactants_eV": {"r²SCAN+rVV10": 0.86, "optB88-vdW": 0.82, "RPBE": 0.81}, "reaction_energy_eV": {"rev-vdW-DF2": -0.36, "r²SCAN+rVV10": -0.43, "optB88-vdW": -0.36, "RPBE": -0.34, "range": "0.09 eV, 24% of their mean size (0.07 eV without RPBE)", "signs": "agree"}, "rates": {"about": "By transition-state theory, at kT/h over the highest in free energy of the top and the two sides, with no tunnelling, diffusion or count of equivalent paths. Where two fragments meet, a constant is per site, and is to be multiplied by both coverages. The adsorbate's atoms vibrate harmonically on a rigid slab, with imaginary modes and those under 50 cm⁻¹ raised to that, which understates the entropy of what is loosely bound.", "°C": [200, 300, 400], "forward": {"rev-vdW-DF2_zero_point_change_to_the_top_eV": -0.09, "rev-vdW-DF2_prefactor_over_the_top_at_300_°C_per_s": "3.8e+12", "log10_rate_constant_per_s": {"rev-vdW-DF2": [5.1, 6.4, 7.3], "r²SCAN+rVV10": [4.4, 5.8, 6.9], "optB88-vdW": [4.8, 6.2, 7.2], "RPBE": [5.0, 6.3, 7.3], "range": [0.7, 0.6, 0.4], "range_without_RPBE": [0.7, 0.6, 0.4]}}, "backward": {"rev-vdW-DF2_zero_point_change_to_the_top_eV": -0.02, "rev-vdW-DF2_prefactor_over_the_top_at_300_°C_per_s": "5.3e+12", "log10_rate_constant_per_s": {"rev-vdW-DF2": [0.5, 2.7, 4.2], "r²SCAN+rVV10": [-0.8, 1.6, 3.3], "optB88-vdW": [0.3, 2.5, 4.1], "RPBE": [0.7, 2.8, 4.3], "range": [1.5, 1.2, 1.0], "range_without_RPBE": [1.3, 1.1, 0.9]}}}, "in_rev-vdW-DF2": {"apart": {"CH2C(O)CC(CH)O*": "C to 3 Mo; C to 2 Mo (×3); O to 2 Mo; C to 1 Mo; O to 3 Mo", "CH2C(O)CC(C)O*": "C to 3 Mo; C to 2 Mo (×3); O to 2 Mo; C to 1 Mo; O to 3 Mo", "H*": "H to 3 Mo"}, "along_the_path": {"before": {"eV_against_the_top_on_the_structures_mesh": -0.69, "parting_C1–H2_Å": 1.11, "bonded": "C to 3 Mo (×3); O to 2 Mo (×2); C to 1 Mo (×2)"}, "top": {"eV_against_the_top_on_the_structures_mesh": 0.0, "parting_C1–H2_Å": 1.52, "bonded": "C to 3 Mo (×3); H to 2 Mo; O to 2 Mo (×2); C to 1 Mo (×2)"}, "after": {"eV_against_the_top_on_the_structures_mesh": -0.42, "parting_C1–H2_Å": 2.27, "bonded": "C to 3 Mo (×2); H to 2 Mo; O to 2 Mo (×2); C to 2 Mo; C to 1 Mo (×2)"}}, "at_the_top": {"bonds_to_the_slab_Å": {"C1–Mo(s)": [2.05, 2.25, 2.27], "H2–Mo(s)": [1.96, 2.12], "C3–Mo(s)": [2.46, 2.48, 2.51], "O4–Mo(s)": [2.15, 2.21], "C5–Mo(s)": [2.19, 2.32, 2.68], "C6–Mo(s)": [2.31], "C7–Mo(s)": [2.39], "O10–Mo(s)": [2.15, 2.2]}, "own_bonds_Å": {"C1–C3": 1.41, "C3–O4": 1.39, "C3–C5": 1.45, "C5–C6": 1.43, "C6–C7": 1.43, "C6–O10": 1.38}, "bader_charge_e": -2.73, "bader_charges_e": {"C1": -0.72, "C3": 0.41, "O4": -1.04, "C5": -0.46, "C6": 0.41, "C7": -0.22, "O10": -1.11}, "work_function_eV": {"clean": 4.84, "with_it": 4.71}, "d_band_centre_of_the_bonded_atoms_when_clean_eV": -0.21, "largest_move_of_a_slab_atom_Å": 0.38, "wavenumbers_cm-1": "1083i 174 197 202 264 308 348 378 379 417 458 479 544 580 609 670 691 705 839 866 909 988 1103 1163 1209 1285 1351 1411 3021 3121", "structure_Å": "C1 0.00 0.00 1.43; H2 0.26 1.49 1.33; C3 1.10 -0.78 1.86; O4 0.88 -2.15 1.81; C5 2.46 -0.31 1.75; C6 3.58 -1.14 2.07; C7 3.49 -2.54 2.39; H8 4.45 -3.03 2.60; H9 2.65 -2.89 2.99; O10 4.81 -0.63 1.72; Mo(s) -1.28 0.82 0.05; Mo(s) -0.36 -1.78 0.09; Mo(s) 1.63 0.84 0.08; Mo(s) 2.47 -2.10 0.27; Mo(s) 4.28 0.77 0.11; Mo(s) 5.31 -1.84 0.02"}}, "run_times": ["a search for a fragment's poses with the learned potential PET-MAD (74 atoms): 416 s on 16 vCPUs (AMD EPYC).", "a search for a step's saddles with the learned potential PET-MAD (74 atoms): 219 s on 16 vCPUs (AMD EPYC).", "rev-vdW-DF2 search for a saddle and its ends in our DFT code, with the learned potential PET-MAD choosing the steps (74 atoms): 925 s on 16 vCPUs (AMD EPYC).", "rev-vdW-DF2 relaxation of a slab in our DFT code (64 atoms): 29 s on 16 vCPUs (AMD EPYC).", "rev-vdW-DF2 single point on a slab in our DFT code, with a search for lower electronic states, 3 runs (64 to 74 atoms): 19 to 830 s each on 16 vCPUs (AMD EPYC, Intel Xeon).", "r²SCAN+rVV10 single point on a slab in our DFT code, with a search for lower electronic states, 2 runs (64 to 74 atoms): 123 to 212 s each on 16 vCPUs (AMD EPYC, Intel Xeon).", "optB88-vdW single point on a slab in our DFT code, with a search for lower electronic states, 2 runs (64 to 74 atoms): 37 to 108 s each on 16 vCPUs (AMD EPYC, Intel Xeon).", "RPBE single point on a slab in our DFT code, with a search for lower electronic states, 2 runs (64 to 74 atoms): 32 to 68 s each on 16 vCPUs (AMD EPYC, Intel Xeon).", "searches for saddles and their ends with a learned potential, and not DFT (74 atoms): 5 s on one shared H100.", "rev-vdW-DF2 force constants of an adsorbate by finite differences in our DFT code, 2 runs (74 atoms): 492 to 953 s each on 16 vCPUs (AMD EPYC, Intel Xeon)."]}